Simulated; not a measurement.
{"formula": "Li14P2O3N6", "space_group": "P-3", "property": "large polarons", "method": {"name": "r²SCAN, by Fröhlich's model and Feynman's solution of it, from the band masses, the Born charges and the vibrations at Γ", "program": "dft", "known_error": "In our tests on six simple semiconductors and halides, the electrons' coupling lay within 20% of the value that follows from measurements in five (listed by Devreese, arXiv:cond-mat/0004497) and was half of it in CuCl (whose measured phonon we took from memory), and holes, edges of d or f bands and compounds of Pb, Bi or Po weren't tested."}, "notes": ["Masses are in electron masses, at the polar phonons' energy from each band edge, and α is the Fröhlich coupling. The model leaves out short-range forces, which can trap a carrier whatever its α.", "Here k is in the reciprocal vectors of the cell that is given.", "The remaining notes are on the crystal's structure and ground state.", "The gap in r²SCAN is typically 20 to 30% too narrow, by our tests."], "structure": {"cell": {"a": 5.633, "c": 7.966}, "sites": [["Li", "2c", 0, 0, 0.2503], ["Li", "6g", 0.0452, 0.3526, 0.0893], ["Li", "6g", 0.0809, 0.7035, 0.4087], ["P", "2d", "1/3", "2/3", 0.7274], ["O", "1a", 0, 0, 0], ["O", "2d", "1/3", "2/3", 0.9472], ["N", "6g", 0.0698, 0.694, 0.6748]], "relaxed_in": "r²SCAN", "starting_structure": "a calculated one from the Materials Project"}, "values": {"electron_frohlich_coupling": 1.74, "electron_polaron_binding_meV": 156, "electron_polaron_mass_m_e": 0.92, "hole_frohlich_coupling": 4.29, "hole_polaron_binding_meV": 405, "hole_polaron_mass_m_e": null, "mean_longitudinal_polar_phonon_meV": 88}, "ground_state": {"method": "r²SCAN", "program": "dft", "energy_above_hull_meV_per_atom": 0, "magnetic_order": "none"}, "notes_on_the_results": {"notes": ["ε∞ is 3.46 and ε₀ is 8.33, and 1/ε∞ − 1/ε₀, as a mean over directions, is 0.169. The longitudinal polar modes that screen most lie between 56 and 131 meV.", "Electrons, at Γ: the conductivity mass is 0.66, and α uses ⟨√m⟩² = 0.66. Summed over the polar modes, α is 1.74, and with a mean phonon of 88 meV the length √(ħ/2mω) is 8.1 Å. The polaron is bound by 156 meV, and its mass is 0.92.", "Holes, at a point near k = (0.64, −0.31, 0.45): the conductivity mass is 3.2, and α uses ⟨√m⟩² = 4.0, over 2 bands. Summed over the polar modes, α is 4.29, and with a mean phonon of 89 meV the length √(ħ/2mω) is 3.3 Å. The polaron is bound by 405 meV, and its mass is 17. With the band's anisotropy, the coupling is taken to add to the polaron's mass as α = 5.63 would in a round band. The bands' mixing, which is left out, would make the polaron heavier. By direction and band, the masses run from about 1.2 to 23 or more, so one mass stands for them only roughly. The polaron's mass counts as no value, since at so strong a coupling it rises steeply with any error in α, and the carrier may trap itself."]}, "run_times": {"this_property": ["r²SCAN DFPT Γ-point phonons, permittivity and Born charges with their ground state (25 atoms, 48 k-points, further k-points of its own for the field's response): 42 s on 16 vCPUs (Intel Xeon).", "r²SCAN single point with band energies, 2 runs (25 atoms, 48 k-points): 5 s (bands at 77 k-points) and 11 s (bands at 393 k-points) on 16 vCPUs (AMD EPYC).", "r²SCAN single point with band energies (25 atoms, 48 k-points, bands at 1 k-point): 4 s on 4 vCPUs (AMD EPYC).", "Together these used 16 vCPU-minutes."]}}